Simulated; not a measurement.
{"formula": "Ta5SnB2", "space_group": "I4/mcm", "property": "optical response and colour of a metal", "method": {"name": "r²SCAN", "program": "dft", "known_error": "In our tests on 21 metals, its reflectance near 633 nm missed the measured one by 4 percentage points in the median, but by 19 to 28 in copper, TiN and AuAl₂, and in an earlier test by 38 in VN."}, "notes": ["The spectrum is that of independent particles, without local fields or spin–orbit coupling. The free electrons' damping isn't calculated, but taken as 0.1 eV. The transitions between bands are smeared by 0.1 eV, and their lifetimes, which would smooth peaks and dips, are left out.", "A reflectance is a flat surface's at normal incidence, and the colour is that of its mirror reflection in daylight. They and ε are means over polarisations. The film is free-standing and has that mean ε, and the sunlight is AM1.5G. The sphere is far smaller than the wavelength, and a value for a range is a mean over photon energy.", "The lowest plasmon is taken as the first energy at which ε₁ rises through zero with an ε₂ under 2, or under 5 if that zero is sharp. The strongest peak of energy loss can lie far higher. Over 8 eV ε₁ often grazes zero, so the plasmon can be many eV wide, and another zero could have counted. Its energy hasn't been tested against measurement.", "The remaining notes are on the crystal's structure and ground state.", "r²SCAN puts grey tin, the reference for Sn, about 0.1 eV per atom too far below white tin, the metal (against the real difference in Mehl et al., arXiv:2010.07168). So a metal's formation energy can be about 0.1 eV too high for each Sn atom, as our fit to measured intermetallics also finds, with a wide scatter. That changes its energy above the hull only where elemental Sn is a competing phase."], "structure": {"cell": {"a": 6.37, "c": 11.922}, "sites": [["Ta", "4c", 0, 0, 0], ["Ta", "16l", 0.1622, 0.6622, 0.1305], ["Sn", "4a", 0, 0, 0.25], ["B", "8h", 0.3722, 0.8722, 0]], "relaxed_in": "r²SCAN", "starting_structure": "a calculated one from the Alexandria database"}, "values": {"unscreened_plasma_energy_of_free_electrons_eV": 3.21, "least_unscreened_plasma_energy_over_polarisations_eV": 3.11, "polarisation_of_plasmon_and_onset": "none, as they are those of the mean ε", "lowest_plasmon_eV": 21.01, "interband_onset_eV": null, "reflectance_percent": {"450 nm": 46, "550 nm": 50, "633 nm": 54, "650 nm": 55}, "permittivity_at_633_nm": {"ε1": 1.8, "ε2": 23}, "interband_ε2": {"0.5 eV": 33, "0.75 eV": 37, "1 eV": 39, "1.25 eV": 30, "1.5 eV": 27, "2 eV": 22, "3 eV": 13, "5 eV": 11}, "colour_CIELAB": {"L*": 76, "a*": 1, "b*": 5, "C*": 5}, "sunlight_absorbed_by_an_opaque_piece_percent": 46, "daylight_through_a_10_nm_film_percent": 24, "width_of_hyperbolic_range_eV": 0.0, "absorption_of_a_small_sphere_in_water_um2_per_um3": {"400 to 700 nm": 14, "700 to 1350 nm": 4.3}, "mean_interband_ε2_from_800_to_2500_nm": 34}, "ground_state": {"method": "r²SCAN", "program": "dft", "energy_above_hull_meV_per_atom": 57, "magnetic_order": "none"}, "notes_on_the_results": {"notes": ["The free electrons' plasma energy is 3.21 eV (3.1 across c and 3.4 along c). The mean ε₁ first rises through zero at 0.50 eV, but with an ε₂ of 41 that is too damped to count as a plasmon. The lowest zero that is sharp, or has little loss, is the plasmon at 21.01 eV.", "Up to 8 eV, the mean ε₂ of the transitions between bands has a local peak of 39 at 0.9 eV. It is already over 1 at 0.3 eV, the lowest energy that is looked at, so no onset is given. A clear window, in which it stays under 1 just above the plasmon, is looked for only where the plasmon lies under 5 eV.", "At 633 nm, depending on the polarisation, it reflects 55% across c and 53% along c, a contrast of 3 points by the unrounded values.", "The absorption of a small sphere of it in water has no strong, clear peak between 0.5 and 5 eV, but rises to 39 μm² per μm³ by 5 eV. The sphere's plasmon needs ε₁ near −3.5 and a small ε₂.", "From 7.36 eV to 7.48 eV, ε₁ is negative for one polarisation and positive for another, and that is the widest of several such stretches. But to count as hyperbolic it has to be larger in size than ε₂ in both, and no such range is 0.05 eV wide. Within that stretch it comes nearest at 7.41 eV, where ε is 0.50 + 11i across c and −0.56 + 11i along c."]}, "run_times": {"this_property": ["r²SCAN single point with independent-particle optics (16 atoms, 245 k-points, 210 bands, k·p interpolation between the k-points): 4.9 min on 4 vCPUs (AMD EPYC)."]}}